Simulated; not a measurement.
{"formula": "LaV3O9", "space_group": "P2_1/m", "property": "Seebeck coefficient against doping and temperature", "of": {"carriers": "electrons"}, "method": {"name": "Boltzmann equation at a constant relaxation time, on HSE06's bands with spin–orbit coupling, as our own script fitted them to its levels and r²SCAN's", "program": "The DFT code and BoltzTraP2 26.3.1"}, "notes": ["BoltzTraP2 interpolated the bands from 215 k-points that symmetry leaves distinct, and misses further points near the edges by about 1 meV.", "Each mass is that of one parabolic band with as many electrons and the same conductivity or Seebeck coefficient.", "While one sign of carrier conducts, the coefficient depends on how the relaxation time changes with energy, and not on its length. The second set of values has scattering in proportion to the density of states, which in doped crystals missed measurements by more, nearly always falling short, and sometimes had the wrong sign.", "Doping only moves the Fermi level in the static crystal's bands, which is crude at 10²¹ per cm³. Phonon drag and polarons are left out, and whether the crystal can be so doped or so heated isn't calculated.", "The remaining notes are on the crystal's structure and ground state.", "In our tests on thirteen oxides of pentavalent V, the gap in r²SCAN was from 13% narrower than the measured one to 30% wider, and more often wider."], "caution": "Some of these results are doubtful; see the notes after them.", "values": {"net_doping_per_cm3": [1e+18, 1e+19, 1e+20, 1e+21], "seebeck_coefficient_microvolt_per_K": {"300 K": [-712, -514, -318, -134], "600 K": [-778, -580, -382, -185], "900 K": [-809, -610, -412, -213]}, "seebeck_coefficient_with_scattering_by_density_of_states_microvolt_per_K": {"300 K": [-648, -451, -258, -101], "600 K": [-739, -541, -344, -153], "900 K": [-779, -580, -382, -185]}, "seebeck_coefficient_by_axis_microvolt_per_K": {"best conducting": {"300 K": [-717, -519, -323, -136], "600 K": [-778, -579, -381, -183], "900 K": [-805, -606, -408, -208]}, "second": {"300 K": [-649, -451, -255, -118], "600 K": [-806, -608, -413, -235], "900 K": [-862, -664, -466, -272]}, "third": {"300 K": [-670, -472, -276, -72], "600 K": [-757, -559, -362, -186], "900 K": [-840, -642, -445, -263]}}, "conductivity_over_relaxation_time_1e18_per_ohm_m_s": {"300 K": [0.0091, 0.091, 0.9, 8.0], "600 K": [0.0068, 0.068, 0.68, 6.2], "900 K": [0.0051, 0.051, 0.51, 4.7]}, "conductivity_over_relaxation_time_by_axis_1e18_per_ohm_m_s": {"best conducting": {"300 K": [0.025, 0.25, 2.5, 23], "600 K": [0.019, 0.19, 1.9, 17], "900 K": [0.014, 0.14, 1.4, 13]}, "second": {"300 K": [0.0014, 0.014, 0.13, 0.8], "600 K": [0.0009, 0.009, 0.089, 0.84], "900 K": [0.00083, 0.0083, 0.083, 0.81]}, "third": {"300 K": [0.00091, 0.0091, 0.086, 0.52], "600 K": [0.00052, 0.0051, 0.05, 0.39], "900 K": [0.0004, 0.004, 0.039, 0.36]}}, "fermi_level_above_the_conduction_band_bottom_eV": {"300 K": [-0.15, -0.09, -0.03, 0.05], "600 K": [-0.36, -0.24, -0.12, 0.01], "900 K": [-0.59, -0.41, -0.23, -0.04]}, "conductivity_mass_in_electron_masses": {"300 K": [3.1, 3.1, 3.1, 3.5], "600 K": [4.1, 4.1, 4.2, 4.5], "900 K": [5.5, 5.5, 5.5, 6.0]}, "seebeck_mass_in_electron_masses": {"300 K": [5.4, 5.4, 5.5, 5.2], "600 K": [4.5, 4.5, 4.5, 4.2], "900 K": [3.8, 3.8, 3.8, 3.6]}, "highest_power_factor_over_relaxation_time_1e10_W_per_m_K2_s": {"300 K": 15, "600 K": 21, "900 K": 21}, "doping_at_that_power_factor_per_cm3": {"300 K": 7e+20, "600 K": 1e+21, "900 K": 1e+21}, "seebeck_coefficient_at_that_power_factor_microvolt_per_K": {"300 K": -166, "600 K": -188, "900 K": -213}, "gap_of_these_bands_eV": 4.2}, "structure": {"cell": {"a": 4.974, "b": 9.489, "c": 7.44, "beta": 100.25}, "sites": [["La", "2e", 0.0784, 0.25, 0.0009], ["V", "2e", 0.7358, 0.25, 0.3487], ["V", "4f", 0.4441, 0.5725, 0.3011], ["O", "2e", 0.0654, 0.25, 0.3532], ["O", "2e", 0.6141, 0.25, 0.125], ["O", "2e", 0.7165, 0.25, 0.723], ["O", "4f", 0.2227, 0.0089, 0.1442], ["O", "4f", 0.2817, 0.1096, 0.7815], ["O", "4f", 0.3883, 0.5926, 0.5598]], "relaxed_in": "r²SCAN", "starting_structure": "a calculated one from the Materials Project"}, "ground_state": {"method": "r²SCAN", "program": "dft", "energy_above_hull_meV_per_atom": 14, "magnetic_order": "none"}, "notes_on_the_results": {"notes": ["The bands are r²SCAN's, corrected by a fit to HSE06's own levels at 37 k-points. Near the edges the fit misses a point that is left out of it by about 7 meV, on average.", "The bands have a gap of 4.20 eV, against a gap of 2.93 eV in r²SCAN with spin–orbit coupling. HSE06 places f bands only roughly, so these results would be unreliable if the narrow f bands of La lay near a band edge, which this calculation doesn't tell.", "Within 0.3 eV of their bottom, the conduction bands have minima at the zone-boundary point k = (0.5, 0, 0) (one valley), at the zone-boundary point k = (0.5, 0, 0) (one valley, 0.09 eV higher) and at a point near k = (0.28, 0, −0.15) (2 valleys, 0.21 eV higher). Here k is in the reciprocal axes of the conventional cell. Near the valence band's top the fit misses one of HSE06's own levels by 35 meV. Valleys with a barrier of under 15 meV between them count as one.", "The values without an axis are for grains of all orientations side by side. In so low a symmetry the axes are the conductivity's principal ones, which are found anew at each doping and temperature. It can conduct under 5% as well along the second and along the third as it does at best, so the coefficient there is of little use.", "The highest power factor is sought among the dopings of 10¹⁷ to 10²¹ per cm³ that give the coefficient the carriers' own sign, and leave the Fermi level within 0.5 eV of the gap. At 900 K it is still rising at one of those limits."], "on_the_method": {"known_error": "In our only tests with gaps over 1 eV in r²SCAN, on three oxides and TiCoSb, whose gaps reach 2.2 eV, it fell short of all 14 measured coefficients, typically by a third."}}, "run_times": {"this_property": ["r²SCAN+SOC single point with band energies, 6 runs (26 atoms, 24 k-points): from 21 s (bands at 7 k-points) to 1.8 min (bands at 69 k-points) on 16 vCPUs (AMD EPYC), summing to 6.0 min.", "Gaussian-process model of a hybrid's correction to the bands, 3 runs: 2 to 3 s each on 4 vCPUs (AMD EPYC), summing to 7 s.", "HSE06+SOC single point with band energies, 4 runs (26 atoms, 12 k-points, light settings): from 98 s to 2.2 min (both of those: bands at 9 k-points) on 32 vCPUs (AMD EPYC), summing to 7.7 min.", "BoltzTraP2, band interpolation and Boltzmann transport (26 atoms, 25 bands, 215 irreducible k-points): 5 s on 4 vCPUs (AMD EPYC).", "BoltzTraP2, band interpolation and search for valleys (26 atoms, 25 bands, 215 irreducible k-points): 2 s on 4 vCPUs (AMD EPYC).", "Together these used 5.7 vCPU-hours."]}}